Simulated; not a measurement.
{"formula": "YFe4Ni8", "space_group": "I4/mmm", "property": "relaxed structure and formation energy", "method": {"name": "r²SCAN", "program": "dft", "known_error": "On magnetic metals in our tests, it missed measured formation enthalpies by 0.08 eV per atom and volumes by 2% on average. Its competing phases and elements may have used any of our builds. Put on one zero, their energies agreed within 0.13 meV per atom in nine of ten, but about one magnetic run in fifty ended in another state."}, "notes": ["A learned potential took the relaxation's first steps, and DFT finished it. No distortion of lower symmetry was looked for, except any that an order of spins or orbitals brings, so the crystal may be unstable against one.", "The hull is built from a list of measured and predicted phases of these elements, in the same method. Most of those were relaxed by a learned potential and then loosely by DFT, which in a few left the potential's cell as it was.", "In our tests the cohesive energies of 22 transition metals missed by 0.4 eV per atom on average, and a compound carries its elements' errors in proportion.", "The states at the Fermi level are averaged over about 0.1 eV.", "A label such as Ni1 counts that element's sites, in the structure's order.", "Our list of phases has no other structure of this formula, so none was compared.", "r²SCAN puts the magnetic metals Cr, Fe and Co too low in energy beside many of their compounds, so one that has been made can seem unstable, most of all where that element is among its competing phases. In our tests, the formation energies of CoSb, Co₂P, Zr₂Co, HfCo₂, FeGe, FeSi and Cr₃Si lay about 0.1 to 0.2 eV per atom above measured ones, but those of Pt's alloys with Cr or Fe (CrPt₃, FePt, FePt₃ and Fe₃Pt) lay about as far below.", "r²SCAN can give a metal moments that are too large, or that the real one lacks, and can choose the wrong order."], "values": {"formation_energy_eV_per_atom": -0.111, "energy_above_hull_meV_per_atom": 79, "cohesive_energy_eV_per_atom": 4.73, "band_gap_eV": 0.0, "states_at_fermi_level_per_eV_per_atom": 0.96, "unenhanced_sommerfeld_coefficient_mJ_per_K2_per_mol_of_atoms": 2.27, "density_g_per_cm3": 8.05, "volume_Å3_per_atom": 12.4, "magnetic_order": "ferromagnetic", "kind_of_order_is_decided_in_this_method": true, "net_moment_μB_per_formula_unit": 16.54, "dimensions_of_bonding": 3, "is_polar": false, "nearest_neighbours_Å": {"Fe–Fe": 2.34, "Fe–Ni": 2.39, "Ni–Ni": 2.42, "Y–Ni": 2.94}, "neighbours": {"Y": "12 Ni (4 at 2.94 and 8 at 3.00 Å) and 8 Fe at 3.16 Å", "Fe": "2 Fe at 2.34 Å, 8 Ni (4 at 2.39 and 4 at 2.53 Å) and 2 Y at 3.16 Å [icosahedron]", "Ni1": "9 Ni (1 at 2.42, 4 at 2.57 and 4 at 2.90 Å), 4 Fe at 2.53 Å and 1 Y at 2.94 Å", "Ni2": "4 Fe at 2.39 Å, 6 Ni (4 at 2.57 and 2 at 2.66 Å) and 2 Y at 3.00 Å [distorted icosahedron]"}, "lowest_mixture_of_other_formulas": [{"formula": "YFeNi4", "space_group": "Cmmm", "share_of_atoms": 0.462, "formation_energy_eV_per_atom": -0.283, "structure_is_by_analogy": true}, {"formula": "FeNi", "space_group": "P4/mmm", "share_of_atoms": 0.385, "formation_energy_eV_per_atom": -0.105, "structure_is_from": "the Materials Project"}, {"formula": "FeNi3", "space_group": "Pm-3m", "share_of_atoms": 0.154, "formation_energy_eV_per_atom": -0.13, "structure_is_from": "the Materials Project"}], "energy_above_that_mixture_meV_per_atom": 79}, "structure": {"cell": {"a": 8.3, "c": 4.682}, "sites": [["Y", "2a", 0, 0, 0], ["Fe", "8f", 0.25, 0.25, 0.25], ["Ni", "8i", 0.3543, 0, 0], ["Ni", "8j", 0.2735, 0.5, 0]], "relaxed_in": "r²SCAN", "before_relaxation": {"source": "a calculated one from the Alexandria database", "space_group": "I4/mmm", "cell": {"a": 8.312, "c": 4.711}, "sites": [["Y", "2a", 0, 0, 0], ["Fe", "8f", 0.25, 0.25, 0.25], ["Ni", "8i", 0.3532, 0, 0], ["Ni", "8j", 0.2762, 0.5, 0]]}}, "notes_on_the_results": {"notes": ["The formation energy is relative to hcp Y (ferromagnetic in r²SCAN, unlike the real metal; the moments lower that metal by about 40 meV per Y atom), ferromagnetic bcc Fe and ferromagnetic fcc Ni."]}, "run_times": {"relaxation_and_ground_state": ["The learned potential PET-OMat, first guess at the structure, which DFT may not use (13 atoms): 8 s on 4 vCPUs (AMD EPYC).", "r²SCAN single point, 6 runs (13 atoms): from 11 s (180 k-points, light settings) to 23 s (180 k-points, spin-polarised, light settings) on 4 vCPUs (AMD EPYC), summing to 1.8 min.", "r²SCAN single point, 11 runs (spin-polarised): from 11 s (13 atoms, 180 k-points, light settings) to 81 s (26 atoms, 270 k-points) on 16 vCPUs (AMD EPYC), summing to 6.7 min.", "r²SCAN relaxation, 3 runs (spin-polarised): from 19 s (13 atoms, 256 k-points, 6 steps) to 36 s (26 atoms, 128 k-points, 5 steps) on 16 vCPUs (AMD EPYC), summing to 85 s.", "r²SCAN single point with band energies (13 atoms, 648 k-points, bands at 145 k-points, spin-polarised): 43 s on 16 vCPUs (AMD EPYC).", "Together these used 2.5 vCPU-hours."]}}